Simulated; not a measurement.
{"material": "amorphous SiO₂/largely crystalline HfO₂ with an oxide layer of 75% V and 25% Ti", "family": "dipole layers between amorphous silica and largely crystalline hafnia", "design": {"dopant": "V", "codopant": "Ti", "share": 25}, "added_cations_1e14_per_cm2": {"Ti": 1.81, "V": 5.44}, "method": "Learned potentials made this structure. NEP89 quenched the two films, and PET-MAD relaxed them, and then, with every mass set to 25 u, melted the middle of the stack at 5000 K, held it at 3200 K for 4.5 ps, cooled it to 1400 K in 9 ps and then to 100 K, and relaxed it. r²SCAN at 500 eV (PAW, Γ point, dipole correction) then relaxed it for up to 12 steps, towards 0.12 eV/Å. Atoms tagged 0 stayed where the potentials put them, and those tagged 2 moved as one body. The undoped stacks' and crystalline oxides' values were calculated beforehand in the DFT code, with the same PAW files. A threshold shift is the vacuum step of a blank, which is the same stack with a layer of HfO₂, less this stack's.", "check_against_measurements": "This method missed its check: for six elements, differences between mean shifts were 0.32 V off, where 0.25 was allowed and predicting no change gives 0.44. That supports a large change's direction, and not its size. The other quantities are unchecked. Measured with Ti alone, in other stacks: about +0.25 V for 1 nm of its oxide (Maeng et al., Applied Physics Letters 96, 082905, 2010). No measured shift was compared for V.", "limits": "There is no silicon channel, gate metal or fixed charge, and the layer was put at the interface by hand. The potentials have no explicit long-range electrostatics. PET-MAD's energies favour large dipoles more than r²SCAN's do, so it probably exaggerates differences between layers. The slab's free faces can set its gap. The melt's height is fixed by an assumed volume for each oxide, which the added thickness mostly repeats.", "note": "This is one small glass. Its step scatters from glass to glass by 0.6 to 1.2 V, depending on the layer, so only the mean of many is a prediction. A state's shares are as the DFT code divides it among the atoms, and another division would give other shares.", "zero_of_the_shifts": "The blank only adds HfO₂ to HfO₂, which should shift nothing, yet its vacuum step lies 0.26 ± 0.05 V from that of the stack with no layer, for an unknown cause. So the zero of these shifts is unsure by about that much, and those from the blank were mostly more negative than the measured ones. This layer's mean shift is negative from the blank and positive from the stack with no layer, so the calculation doesn't show which way it moves a threshold.", "threshold_shift_of_all_cells_V": {"mean": -0.222, "standard_error": 0.061, "cells": 125, "mean_from_the_stack_with_no_layer": 0.061}, "r2SCAN": {"vacuum_step_hafnia_less_silica_eV": -2.256, "slab_gap_eV": 1.35, "highest_filled_state_shares": {"Si": 0.03, "O": 0.95, "Hf": 0.0, "V": 0.0, "Ti": 0.01}, "lowest_empty_state_shares": {"Si": 0.01, "O": 0.26, "Hf": 0.01, "V": 0.72, "Ti": 0.0}, "threshold_shift_V": 0.391, "largest_force_left_eV_per_angstrom": 0.087, "dopants": {"Ti": {"effective_coordination_number": 4.73, "oxygen_bond_angstrom": 1.892, "share_of_its_oxygens_on_Si": 0.7, "share_of_its_oxygens_on_Hf": 0.2}, "V": {"effective_coordination_number": 3.81, "oxygen_bond_angstrom": 1.724, "share_of_its_oxygens_on_Si": 0.27, "share_of_its_oxygens_on_Hf": 0.45}}, "Si_O_Si_bridges": 42, "oxygens_on_one_Si": 12, "O_O_bonds": 0}, "structure_from_the_learned_potentials": {"cell_angstrom": [10.5, 10.5, 30.0], "elements": "Si O O O O Si O Si O O O O O O O O Si O O O O Si Si O Si Si Si Si O O O O O O O O O Si O O O Si Si O O O Si O Si Si Si Si O O Si O O O O O O O Si Si O O Si Si O Si O O O O O O O Hf O O O O O O Hf Hf Hf Hf Hf Hf Hf O O Hf Hf Hf Hf Hf Hf Hf Hf Hf Hf O O O O O Hf O O O Hf O O Hf O O O O O O O O O O O O O Hf O O Hf O O O O O Hf O O O O O V O V V O O O O O V O O V O O O Ti O O V O O O O Ti O O", "tags": "000001100110010111111111100010001000000110111110011101001001010011111110221112121112121112222121111112212212211121221112221222122211222211122112111111111111111111111111111", "positions_angstrom": [[9.438, 1.567, 7.526], [3.667, 6.087, 7.685], [10.252, 8.343, 5.906], [7.912, 2.169, 7.679], [0.241, 3.894, 8.807], [10.263, 8.991, 11.993], [3.936, 2.761, 15.136], [0.986, 3.529, 7.434], [6.335, 0.138, 7.44], [6.201, 5.386, 11.869], [3.7, 2.125, 10.601], [3.45, 8.221, 9.209], [4.907, 9.695, 5.549], [0.649, 2.461, 11.244], [9.073, 8.654, 8.405], [0.856, 5.593, 12.923], [1.597, 6.533, 11.828], [5.114, 0.278, 11.247], [9.8, 3.538, 13.341], [1.796, 3.593, 14.319], [3.35, 9.348, 12.466], [6.047, 6.677, 10.877], [3.092, 2.886, 13.635], [1.224, 5.862, 10.395], [10.394, 5.126, 9.798], [6.342, 1.71, 7.796], [2.511, 9.424, 8.619], [1.383, 8.343, 6.109], [0.376, 10.45, 15.855], [2.467, 2.821, 7.556], [5.47, 8.047, 7.489], [5.261, 2.635, 6.98], [4.001, 4.0, 12.866], [9.355, 0.16, 6.745], [1.267, 4.969, 6.76], [10.402, 2.577, 6.67], [9.43, 6.233, 9.146], [3.481, 10.419, 5.96], [10.253, 1.352, 8.92], [2.21, 10.317, 9.92], [5.072, 6.264, 9.669], [2.72, 5.62, 6.439], [0.468, 4.452, 13.962], [9.469, 4.544, 10.998], [6.078, 1.941, 9.348], [5.489, 7.872, 11.795], [9.735, 3.165, 11.773], [7.583, 8.795, 6.16], [6.082, 9.27, 6.625], [5.276, 1.807, 10.712], [4.08, 7.952, 12.583], [8.768, 7.62, 9.629], [2.229, 6.995, 5.675], [0.024, 10.384, 11.254], [9.071, 9.065, 6.816], [2.196, 9.582, 5.39], [8.44, 9.727, 15.795], [1.453, 8.596, 7.715], [3.56, 4.339, 5.772], [7.258, 7.233, 9.983], [3.37, 10.364, 7.601], [9.21, 8.216, 11.061], [4.518, 7.212, 8.498], [3.714, 2.834, 6.459], [9.824, 9.296, 13.526], [8.837, 1.926, 11.187], [9.889, 9.322, 15.135], [5.617, 4.077, 12.594], [1.032, 8.022, 12.015], [10.236, 1.273, 10.533], [6.055, 2.765, 11.794], [3.457, 1.497, 5.529], [0.249, 9.724, 22.583], [3.754, 1.95, 22.791], [10.177, 3.684, 18.61], [1.682, 5.86, 20.188], [4.751, 8.361, 16.657], [7.252, 0.477, 24.172], [7.217, 0.872, 18.891], [7.248, 9.723, 22.585], [9.06, 0.564, 20.566], [5.415, 3.322, 20.853], [2.015, 3.464, 20.976], [5.5, 6.884, 24.603], [7.287, 4.742, 20.488], [3.752, 0.476, 24.171], [8.904, 1.997, 19.09], [7.202, 9.993, 20.443], [3.708, 4.658, 20.457], [2.001, 8.315, 23.068], [9.001, 3.068, 23.087], [8.999, 4.442, 24.557], [2.002, 1.627, 24.607], [8.89, 7.378, 19.262], [5.501, 8.314, 23.067], [0.29, 9.974, 20.432], [3.168, 3.836, 16.96], [5.603, 2.161, 19.087], [5.562, 7.292, 19.43], [2.198, 7.494, 19.158], [3.542, 10.14, 20.581], [7.25, 5.734, 24.182], [3.75, 5.734, 24.182], [5.61, 8.58, 20.99], [9.0, 6.883, 24.603], [5.499, 9.688, 24.535], [5.584, 3.354, 17.002], [1.998, 4.442, 24.556], [5.502, 3.066, 23.088], [0.247, 8.358, 19.071], [8.94, 8.58, 20.934], [2.318, 10.192, 18.379], [0.25, 5.733, 24.181], [3.858, 6.186, 19.024], [3.749, 4.474, 22.602], [0.252, 0.477, 24.171], [4.748, 0.68, 17.766], [5.52, 5.826, 20.837], [8.86, 1.908, 16.957], [0.25, 4.475, 22.601], [5.5, 4.442, 24.556], [7.251, 4.476, 22.601], [2.084, 8.567, 20.915], [0.251, 1.952, 22.792], [9.004, 9.687, 24.536], [1.999, 6.883, 24.601], [8.906, 1.391, 14.341], [3.751, 7.198, 22.786], [0.25, 7.197, 22.784], [9.001, 8.313, 23.068], [7.197, 6.138, 18.965], [9.048, 3.244, 20.922], [2.003, 3.066, 23.088], [9.002, 1.626, 24.61], [7.25, 7.197, 22.785], [7.253, 1.952, 22.793], [0.112, 0.732, 18.54], [7.271, 3.338, 19.065], [0.286, 4.447, 20.51], [5.504, 1.626, 24.61], [2.002, 9.689, 24.536], [3.799, 3.394, 18.806], [1.887, 0.635, 20.774], [3.746, 9.722, 22.583], [3.863, 9.816, 17.305], [3.181, 6.682, 12.06], [8.199, 0.986, 15.682], [9.774, 4.657, 17.112], [4.214, 5.576, 16.159], [4.501, 7.55, 14.162], [1.683, 5.027, 17.18], [2.858, 1.468, 13.014], [10.306, 7.884, 15.679], [5.687, 2.894, 15.413], [9.163, 5.812, 20.517], [8.255, 4.469, 16.771], [1.288, 0.608, 17.215], [1.869, 2.165, 16.976], [9.905, 6.257, 17.726], [3.982, 8.739, 19.065], [3.257, 0.437, 11.414], [6.431, 1.383, 15.368], [5.293, 0.659, 20.475], [3.801, 7.133, 15.68], [2.232, 6.734, 14.859], [10.439, 5.064, 15.376], [2.931, 10.322, 16.049], [6.229, 3.978, 14.156], [1.042, 6.665, 16.18], [2.339, 7.64, 17.107], [7.247, 8.619, 18.97]]}, "structure_after_r2SCAN": {"cell_angstrom": [10.5, 10.5, 30.0], "elements": "Si O O O O Si O Si O O O O O O O O Si O O O O Si Si O Si Si Si Si O O O O O O O O O Si O O O Si Si O O O Si O Si Si Si Si O O Si O O O O O O O Si Si O O Si Si O Si O O O O O O O Hf O O O O O O Hf Hf Hf Hf Hf Hf Hf O O Hf Hf Hf Hf Hf Hf Hf Hf Hf Hf O O O O O Hf O O O Hf O O Hf O O O O O O O O O O O O O Hf O O Hf O O O O O Hf O O O O O V O V V O O O O O V O O V O O O Ti O O V O O O O Ti O O", "tags": "000001100110010111111111100010001000000110111110011101001001010011111110221112121112121112222121111112212212211121221112221222122211222211122112111111111111111111111111111", "positions_angstrom": [[9.438, 1.567, 7.526], [3.667, 6.087, 7.685], [10.252, 8.343, 5.906], [7.912, 2.169, 7.679], [0.241, 3.894, 8.807], [10.264, 8.988, 11.952], [3.878, 2.732, 15.087], [0.986, 3.529, 7.434], [6.335, 0.138, 7.44], [6.185, 5.335, 11.85], [3.692, 2.074, 10.604], [3.45, 8.221, 9.209], [4.907, 9.695, 5.549], [0.602, 2.48, 11.251], [9.073, 8.654, 8.405], [0.793, 5.638, 12.925], [1.582, 6.531, 11.816], [5.109, 0.229, 11.224], [9.718, 3.563, 13.314], [1.735, 3.576, 14.235], [3.37, 9.31, 12.502], [6.046, 6.639, 10.866], [3.036, 2.861, 13.579], [1.22, 5.827, 10.402], [10.385, 5.12, 9.79], [6.342, 1.71, 7.796], [2.511, 9.424, 8.619], [1.383, 8.343, 6.109], [0.337, 10.444, 15.808], [2.467, 2.821, 7.556], [5.47, 8.047, 7.489], [5.261, 2.635, 6.98], [3.96, 3.966, 12.819], [9.355, 0.16, 6.745], [1.267, 4.969, 6.76], [10.402, 2.577, 6.67], [9.43, 6.233, 9.146], [3.481, 10.419, 5.96], [10.253, 1.352, 8.92], [2.192, 10.297, 9.931], [5.063, 6.251, 9.665], [2.72, 5.62, 6.439], [0.41, 4.456, 13.917], [9.43, 4.55, 10.973], [6.069, 1.932, 9.349], [5.497, 7.827, 11.799], [9.674, 3.172, 11.748], [7.583, 8.795, 6.16], [6.082, 9.27, 6.625], [5.268, 1.76, 10.703], [4.091, 7.91, 12.584], [8.758, 7.614, 9.614], [2.229, 6.995, 5.675], [0.008, 10.401, 11.256], [9.071, 9.065, 6.816], [2.196, 9.582, 5.39], [8.413, 9.67, 15.721], [1.453, 8.596, 7.715], [3.56, 4.339, 5.772], [7.259, 7.206, 9.989], [3.37, 10.364, 7.601], [9.198, 8.219, 11.043], [4.518, 7.212, 8.498], [3.714, 2.834, 6.459], [9.83, 9.26, 13.49], [8.798, 1.926, 11.158], [9.879, 9.289, 15.092], [5.578, 4.034, 12.57], [1.046, 8.038, 11.945], [10.211, 1.283, 10.529], [6.025, 2.702, 11.816], [3.457, 1.497, 5.529], [0.216, 9.687, 22.549], [3.72, 1.913, 22.757], [10.151, 3.632, 18.57], [1.644, 5.812, 20.165], [4.724, 8.316, 16.648], [7.219, 0.441, 24.138], [7.171, 0.83, 18.876], [7.214, 9.686, 22.551], [9.034, 0.523, 20.512], [5.378, 3.28, 20.824], [1.982, 3.42, 20.943], [5.466, 6.848, 24.569], [7.264, 4.696, 20.449], [3.718, 0.439, 24.136], [8.86, 1.947, 19.028], [7.169, 9.947, 20.406], [3.666, 4.613, 20.421], [1.967, 8.278, 23.034], [8.967, 3.031, 23.053], [8.965, 4.405, 24.522], [1.968, 1.591, 24.573], [8.868, 7.336, 19.233], [5.467, 8.278, 23.033], [0.261, 9.942, 20.395], [3.143, 3.792, 16.918], [5.564, 2.122, 19.068], [5.531, 7.239, 19.397], [2.157, 7.445, 19.137], [3.521, 10.086, 20.547], [7.216, 5.697, 24.148], [3.716, 5.698, 24.147], [5.569, 8.539, 20.952], [8.966, 6.846, 24.568], [5.465, 9.652, 24.5], [5.554, 3.26, 16.956], [1.965, 4.405, 24.522], [5.468, 3.029, 23.054], [0.219, 8.328, 19.049], [8.901, 8.535, 20.904], [2.281, 10.146, 18.338], [0.216, 5.697, 24.146], [3.818, 6.144, 19.008], [3.715, 4.437, 22.568], [0.218, 0.441, 24.136], [4.721, 0.61, 17.753], [5.492, 5.78, 20.801], [8.735, 1.845, 16.908], [0.216, 4.439, 22.567], [5.466, 4.406, 24.522], [7.217, 4.439, 22.567], [2.062, 8.517, 20.887], [0.217, 1.916, 22.758], [8.97, 9.65, 24.501], [1.966, 6.847, 24.567], [8.887, 1.365, 14.306], [3.717, 7.161, 22.752], [0.216, 7.16, 22.75], [8.967, 8.276, 23.034], [7.175, 6.096, 18.946], [9.01, 3.201, 20.886], [1.969, 3.03, 23.053], [8.968, 1.59, 24.575], [7.216, 7.16, 22.75], [7.219, 1.915, 22.759], [0.084, 0.7, 18.48], [7.228, 3.3, 19.026], [0.25, 4.395, 20.475], [5.47, 1.59, 24.576], [1.968, 9.652, 24.502], [3.773, 3.36, 18.765], [1.863, 0.584, 20.731], [3.712, 9.686, 22.548], [3.821, 9.762, 17.278], [3.166, 6.653, 12.08], [8.129, 0.918, 15.607], [9.76, 4.628, 17.085], [4.214, 5.526, 16.148], [4.533, 7.478, 14.152], [1.676, 4.99, 17.146], [2.812, 1.426, 12.997], [10.322, 7.864, 15.653], [5.634, 2.811, 15.363], [9.142, 5.769, 20.48], [8.238, 4.446, 16.766], [1.271, 0.567, 17.166], [1.832, 2.131, 16.931], [9.902, 6.231, 17.703], [3.94, 8.684, 19.032], [3.251, 0.391, 11.409], [6.353, 1.29, 15.262], [5.256, 0.619, 20.457], [3.806, 7.079, 15.66], [2.253, 6.698, 14.822], [10.416, 5.034, 15.356], [2.896, 10.283, 16.014], [6.173, 3.93, 14.146], [1.048, 6.635, 16.14], [2.321, 7.598, 17.083], [7.223, 8.58, 18.935]]}, "run_times": ["melt and quench of 2 cells with the learned potential PET-MAD, 64 runs (171 atoms): 2,806 to 5,474 s each on 4 vCPUs (AMD EPYC, Intel Xeon).", "r²SCAN relaxation, 127 runs (171 atoms): 115 to 875 s each on 16 vCPUs (AMD EPYC, Intel Xeon).", "HSE06 single point, 4 runs (171 atoms): 516 to 1,240 s each on 16 vCPUs (AMD EPYC, Intel Xeon)."]}